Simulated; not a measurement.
{"formula": "YSc2In3Se6", "space_group": "C2/m", "property": "Seebeck coefficient against doping and temperature", "of": {"carriers": "holes"}, "method": {"name": "Boltzmann equation at a constant relaxation time, on r²SCAN's bands with spin–orbit coupling and without rVV10", "program": "The DFT code and BoltzTraP2 26.3.1", "known_error": "In our tests on 18 doped crystals with gaps under 1 eV in r²SCAN, it missed 76 measured coefficients by 24 μV/K in the median, and nine in ten by under 100."}, "notes": ["BoltzTraP2 interpolated the bands from 333 k-points that symmetry leaves distinct, and misses further points near the edges by about 2 meV.", "The undoped values hang on the gap, and the coefficient above all on the assumption that electrons and holes have the same relaxation time. At 300 K they hold only for a perfect crystal, since a real one's defects can outnumber so few carriers.", "Each mass is that of one parabolic band with as many holes and the same conductivity or Seebeck coefficient. Those are of the holes alone, and count the undoped crystal's own among them.", "The values without an axis are for grains of all orientations side by side. In so low a symmetry the axes are the conductivity's principal ones, which are found anew at each doping and temperature.", "While one sign of carrier conducts, the coefficient depends on how the relaxation time changes with energy, and not on its length. The second set of values has scattering in proportion to the density of states, which in doped crystals missed measurements by more, nearly always falling short, and sometimes had the wrong sign.", "The highest power factor is sought among the dopings of 10¹⁷ to 10²¹ per cm³ that give the coefficient the carriers' own sign, and leave the Fermi level within 0.5 eV of the gap.", "Doping only moves the Fermi level in the static crystal's bands, which is crude at 10²¹ per cm³. Phonon drag and polarons are left out, and whether the crystal can be so doped or so heated isn't calculated."], "caution": "Some of these results are doubtful; see the notes after them.", "structure": {"cell": {"a": 6.879, "b": 11.895, "c": 7.959, "beta": 106.67}, "sites": [["Y", "2a", 0, 0, 0], ["Sc", "4g", 0, 0.3332, 0], ["In", "2d", 0, 0.5, 0.5], ["In", "4h", 0, 0.1625, 0.5], ["Se", "4i", 0.2799, 0, 0.7994], ["Se", "8j", 0.2414, 0.1733, 0.2053]], "relaxed_in": "r²SCAN+rVV10", "starting_structure": "a calculated one from the Alexandria database"}, "values": {"net_doping_per_cm3": [1e+18, 1e+19, 1e+20, 1e+21], "seebeck_coefficient_microvolt_per_K": {"300 K": [317, 139, 39, null], "600 K": [312, 217, 76, null], "900 K": [180, 214, 109, null]}, "seebeck_coefficient_with_scattering_by_density_of_states_microvolt_per_K": {"300 K": [267, 99, 17, null], "600 K": [323, 167, 37, null], "900 K": [239, 193, 59, null]}, "seebeck_coefficient_by_axis_microvolt_per_K": {"best conducting": {"300 K": [316, 138, 37, null], "600 K": [369, 216, 73, null], "900 K": [279, 242, 106, null]}, "second": {"300 K": [318, 141, 41, null], "600 K": [230, 219, 80, null], "900 K": [65, 174, 114, null]}, "third": {"300 K": [319, 141, 41, null], "600 K": [230, 219, 80, null], "900 K": [62, 173, 114, null]}}, "conductivity_over_relaxation_time_1e18_per_ohm_m_s": {"300 K": [0.13, 1.2, 10, null], "600 K": [0.18, 1.2, 9.8, null], "900 K": [0.88, 1.4, 9.4, null]}, "conductivity_over_relaxation_time_by_axis_1e18_per_ohm_m_s": {"best conducting": {"300 K": [0.24, 2.3, 18, null], "600 K": [0.31, 2.1, 18, null], "900 K": [1.4, 2.5, 17, null]}, "second": {"300 K": [0.072, 0.71, 6.1, null], "600 K": [0.11, 0.68, 6.0, null], "900 K": [0.61, 0.91, 5.8, null]}, "third": {"300 K": [0.071, 0.69, 5.9, null], "600 K": [0.11, 0.66, 5.8, null], "900 K": [0.6, 0.89, 5.7, null]}}, "undoped_seebeck_coefficient_microvolt_per_K": {"300 K": 455, "600 K": 235, "900 K": 169}, "undoped_seebeck_coefficient_with_scattering_by_density_of_states_microvolt_per_K": {"300 K": 748, "600 K": 369, "900 K": 245}, "undoped_seebeck_coefficient_by_axis_microvolt_per_K": {"best conducting": {"300 K": 764, "600 K": 402, "900 K": 283}, "second": {"300 K": 102, "600 K": 49, "900 K": 44}, "third": {"300 K": 132, "600 K": 49, "900 K": 40}}, "undoped_conductivity_over_relaxation_time_1e18_per_ohm_m_s": {"300 K": 0.00048, "600 K": 0.11, "900 K": 0.84}, "undoped_conductivity_over_relaxation_time_by_axis_1e18_per_ohm_m_s": {"best conducting": {"300 K": 0.00075, "600 K": 0.18, "900 K": 1.3}, "second": {"300 K": 0.00034, "600 K": 0.081, "900 K": 0.6}, "third": {"300 K": 0.00034, "600 K": 0.079, "900 K": 0.58}}, "undoped_carriers_of_each_sign_per_cm3": {"300 K": 3100000000000000.0, "600 K": 8e+17, "900 K": 6.6e+18}, "fermi_level_below_the_valence_band_top_eV": {"300 K": [-0.03, 0.05, 0.27, null], "600 K": [-0.1, 0.02, 0.26, null], "900 K": [-0.07, -0.01, 0.24, null]}, "conductivity_mass_in_electron_masses": {"300 K": [0.22, 0.23, 0.28, null], "600 K": [0.24, 0.25, 0.29, null], "900 K": [0.26, 0.26, 0.3, null]}, "seebeck_mass_in_electron_masses": {"300 K": [0.25, 0.26, 0.28, null], "600 K": [0.26, 0.26, 0.28, null], "900 K": [0.27, 0.27, 0.29, null]}, "highest_power_factor_over_relaxation_time_1e10_W_per_m_K2_s": {"300 K": 2.4, "600 K": 6.4, "900 K": 11}, "doping_at_that_power_factor_per_cm3": {"300 K": 1e+19, "600 K": 3e+19, "900 K": 7e+19}, "seebeck_coefficient_at_that_power_factor_microvolt_per_K": {"300 K": 137, "600 K": 134, "900 K": 128}, "gap_of_these_bands_eV": 0.44}, "ground_state": {"method": "r²SCAN+rVV10", "program": "dft", "energy_above_hull_meV_per_atom": 40, "magnetic_order": "none"}, "notes_on_the_results": {"notes": ["The undoped crystal's own electrons and holes change the coefficient by 10 μV/K or more up to 10¹⁸ per cm³ at 600 K and up to 10¹⁹ at 900 K, and the second set's often at heavier doping and lower temperature too. Those values hang on the gap, and on giving electrons and holes the same relaxation time. r²SCAN usually makes a gap too narrow.", "The bands have a gap of 0.44 eV, against a gap of 0.46 eV without spin–orbit coupling.", "Within 0.3 eV of their top, the valence bands have maxima at the zone-boundary point k = (0, 0, 0.5) (one valley). Here k is in the reciprocal axes of the conventional cell. Valleys with a barrier of under 15 meV between them count as one.", "A null Seebeck coefficient at one doping is where the Fermi level would lie over 0.5 eV beyond the gap, which wasn't calculated.", "The remaining notes are on the crystal's structure and ground state.", "In r²SCAN+rVV10, a gap as narrow as this crystal's is often half the real one, or less."]}, "run_times": {"this_property": ["r²SCAN single point (12 atoms, 30 k-points): 13 s on 4 vCPUs (AMD EPYC).", "r²SCAN single point (12 atoms, 160 k-points): 11 s on 16 vCPUs (AMD EPYC).", "r²SCAN single point with band energies, 2 runs (12 atoms, 84 k-points): 10 s (bands at 36 k-points) and 17 s (bands at 135 k-points) on 16 vCPUs (AMD EPYC).", "r²SCAN+SOC single point with band energies, 5 runs (12 atoms, 63 k-points): from 14 s (bands at 18 k-points) to 48 s (bands at 118 k-points) on 16 vCPUs, summing to 2.8 min.", "BoltzTraP2, band interpolation and Boltzmann transport (12 atoms, 9 bands, 333 irreducible k-points): 25 s on 4 vCPUs (AMD EPYC).", "BoltzTraP2, band interpolation and search for valleys (12 atoms, 9 bands, 333 irreducible k-points): 19 s on 4 vCPUs (AMD EPYC).", "Together these used 58 vCPU-minutes."]}}